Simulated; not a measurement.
{"formula": "ZrTiFe2", "space_group": "P4/mmm", "property": "electric field gradients and quadrupole couplings", "method": {"name": "r²SCAN", "program": "dft", "known_error": "In our tests on 74 crystals, none a known magnet or with a U, 83 quadrupole couplings lay typically 10% from the measured ones, but small ones can be far off, and in four salts with nearly degenerate d orbitals Fe's Mössbauer splittings were mostly 1.6 to 3 times too large."}, "notes": ["The gradients are for atoms at rest. Vzz is the tensor's principal value of largest size. A coupling is the size of eQVzz/h, for the isotope's tabulated quadrupole moment Q (Stone, IAEA, INDC(NDS)-0833, 2021).", "The gradients are those of the magnetic state, whose order, uneven filling of the orbitals or slight distortion can give a site a gradient or an asymmetry that the structure's symmetry forbids. Where it makes a site's atoms differ, the largest is given. An NQR line leaves out the hyperfine field of that order, which would split it.", "The remaining notes are on the crystal's structure and ground state.", "r²SCAN puts the magnetic metals Cr, Fe and Co too low in energy beside many of their compounds, so one that has been made can seem unstable, most of all where that element is among its competing phases.", "r²SCAN can give a metal moments that are too large, or that the real one lacks, and can choose the wrong order."], "caution": "Some of these results are doubtful; see the notes after them.", "values": {"sites": {"Zr": {"Vzz_1e21_V_per_m2": -2.36, "asymmetry": 0.0, "isotope": "91Zr", "quadrupole_coupling_size_MHz": 10.0, "highest_NQR_line_MHz": 3.01}, "Ti": {"Vzz_1e21_V_per_m2": 0.25, "asymmetry": 0.0, "Vzz_axis": "along c", "isotope": "49Ti", "quadrupole_coupling_size_MHz": 1.49, "highest_NQR_line_MHz": 0.319}, "Fe": {"Vzz_1e21_V_per_m2": 0.41, "asymmetry": 0.0}}}, "structure": {"cell": {"a": 3.116, "c": 6.255}, "sites": [["Zr", "1a", 0, 0, 0], ["Ti", "1b", 0, 0, 0.5], ["Fe", "2h", 0.5, 0.5, 0.2686]], "relaxed_in": "r²SCAN", "starting_structure": "a calculated one from the Alexandria database"}, "ground_state": {"method": "r²SCAN", "program": "dft", "energy_above_hull_meV_per_atom": 106, "magnetic_order": "ferrimagnetic"}, "notes_on_the_results": {"notes": ["At Ti, a coarser mesh of k-points changes the gradient by 9%.", "At Zr and Fe, a coarser mesh of k-points may change the gradient by up to a quarter, or by 0.04 × 10²¹ V/m² where it is small."]}, "run_times": {"this_property": ["r²SCAN single point with electric field gradients, 2 runs (4 atoms, spin-polarised): 40 s (6,084 k-points) and 72 s (16,250 k-points) on 16 vCPUs (AMD EPYC)."]}}